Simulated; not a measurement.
{"property": "energy of a planar fault", "host": "Si", "host_structure": "diamond-cubic", "fault": "twin lamella three spacings thick on (1 1 1)", "series": ["The twin lamella three spacings thick on (1 1 1) in diamond-cubic crystals", "Planar faults in diamond-cubic Si"], "definition": "The energy is the excess over the perfect crystal, for each unit of the fault's area. The energy is the whole inclusion's, with both its faces.", "method": "r²SCAN, with plane waves and PAW, in a periodic cell of 36 atoms with no vacuum, and one fault in its 57 Å. The stacking defines the structure, so none was searched for. The atoms and the cell relaxed along the normal, keeping the threefold symmetry. The plane waves faded out smoothly about a cutoff of 300 eV, with Gaussian smearing of 0.01 eV, and energies are taken to zero width. It was relaxed on 7×7×1 k-points, and its energy is on 12×12×1. The DFT code's search for lower electronic states ran on each final structure, and included magnetic ones. HSE06, PBEsol and LDA repeated it as single points on r²SCAN's structures, at 300, 300 and 300 eV. The structures were scaled by 0.998 for PBEsol and 0.992 for LDA, which brings the pure host to that functional's own volume. HSE06 took the coarser mesh, and its energies add r²SCAN's change from that to the finer one. TASK gave band edges alone. There is no spin–orbit coupling, and no vibration or temperature. Neighbours are listed out to 2.88 Å, or to 1.22 times the nearest one's distance if that is more.", "known_errors": "Against measured intrinsic, I2 and single Shockley faults in 20 semiconductors, the median error was 10% (6 mJ/m²) in r²SCAN, 11% in HSE06, 18% in PBEsol and 29% in LDA. r²SCAN missed by a factor of 1.7 to 4.6 in ZnO, where it was low, and in GaN, InN, BeO, ZnS and ZnSe, where it was high. Other stackings' energies weren't checked. Cells half as long again moved 14 faults' energies by 1.2 mJ/m² (0.5%) on average, and at most by 9 (2.5%).", "fault_energy_mJ_per_m2": {"r2SCAN": 38.6, "HSE06": 38.8, "PBEsol": 15.2, "LDA": 15.8}, "agreement": "The methods agree on the sign. They span 23.6, or 87% of their mean size.", "band_edges": {"about": "These are one-electron levels of the repeated cell, with no exciton. Each shift is from the perfect crystal's edge, aligned by the atoms' potentials midway between faults, and a narrowing over the gap means that the bands overlap. r²SCAN looked for the edges at the crystal's valleys and along lines of the plane's zone, and the other functionals took its best k-points, which are in the cell's first two reciprocal vectors. A share is a level's within 7 Å of a fault's middle, where 28% of the atoms lie. A level that the fault binds weakly or repels depends on the faults' spacing. A shift away from the gap comes from the repetition, and a lone fault has none. Against 12 measured falls of an exciton's energy at stacking faults, HSE06's narrowing had a median error of 23% (0.03 eV). It was within 15% for six of seven faults in 4H-SiC and 78% too large for the (4,1) fault, and 31 to 52% too small in GaN, ZnO and GaAs. Other boundaries' levels weren't checked. Cells half as long again moved five narrowings by 0.02 eV (14%) on average, and more than doubled 3C-SiC's, which is polar.", "HSE06": {"perfect_gap_eV": 1.139, "narrowing_eV": 0.014, "last_filled_level": {"shift_eV": 0.044, "share_near_a_fault": 0.66, "k_in_the_plane": [0.0, 0.0]}, "first_empty_level": {"shift_eV": 0.03, "share_near_a_fault": 0.14, "k_in_the_plane": [0.417, 0.0]}}, "r2SCAN": {"perfect_gap_eV": 0.774, "narrowing_eV": 0.014, "last_filled_level": {"shift_eV": 0.044, "share_near_a_fault": 0.64, "k_in_the_plane": [0.0, 0.0]}, "first_empty_level": {"shift_eV": 0.03, "share_near_a_fault": 0.14, "k_in_the_plane": [0.417, 0.0]}}, "TASK": {"perfect_gap_eV": 1.019, "narrowing_eV": 0.007, "last_filled_level": {"shift_eV": 0.043, "share_near_a_fault": 0.6, "k_in_the_plane": [0.0, 0.0]}, "first_empty_level": {"shift_eV": 0.036, "share_near_a_fault": 0.1, "k_in_the_plane": [0.417, 0.0]}}, "agreement_on_the_narrowing": "A method is within 0.01 of zero, so the sign is unsure. They span 0.007, or 60% of their mean size."}, "at_the_fault_r2SCAN": {"energy_for_each_cell_of_the_plane_meV": 30.9, "area_of_that_cell_ang2": 12.84, "on_the_coarser_mesh_mJ_per_m2": 40.2, "expansion_along_the_normal_ang": 0.033, "before_relaxing_mJ_per_m2": 43.0, "layers_by_cubic_or_hexagonal_stacking": "ccccccchcchccccccc", "nearest_inequivalent_atoms": [{"element": "Si", "height_ang": -3.54, "stacking": "hexagonal", "neighbours_ang": "3 Si at 2.358, 1 Si at 2.376", "bader_charge_e": -0.01}, {"element": "Si", "height_ang": -2.75, "stacking": "cubic", "neighbours_ang": "4 Si at 2.358", "bader_charge_e": 0.01}, {"element": "Si", "height_ang": -0.39, "stacking": "cubic", "neighbours_ang": "4 Si at 2.357", "bader_charge_e": 0.01}]}, "perfect_crystal_r2SCAN": {"space_group": "Fd-3m (227)", "unstrained_cell_to_which_the_indices_refer": {"a_ang": 5.444, "b_ang": 5.444, "c_ang": 5.444, "alpha": 90.0, "beta": 90.0, "gamma": 90.0}, "bulk_modulus_at_fixed_shape_and_sites_GPa": 97, "unstrained_gap_eV": 0.77, "atoms": [{"element": "Si", "neighbours_ang": "4 Si at 2.358", "bader_charge_e": 0.0}]}, "structure_r2SCAN": {"space_group": "P-3m1 (164)", "cell_ang": [[3.85, 0.0, 0.0], [1.925, 3.334, 0.0], [0.0, 0.0, 56.615]], "atoms_ang": ["Si 0.000 0.000 -0.017", "Si 0.000 0.000 2.341", "Si 3.850 2.223 3.126", "Si 3.850 2.223 5.484", "Si 1.925 1.111 6.269", "Si 1.925 1.111 8.627", "Si 0.000 0.000 9.413", "Si 0.000 0.000 11.770", "Si 3.850 2.223 12.556", "Si 3.850 2.223 14.913", "Si 1.925 1.111 15.699", "Si 1.925 1.111 18.056", "Si 0.000 0.000 18.841", "Si 0.000 0.000 21.197", "Si 3.850 2.223 21.985", "Si 3.850 2.223 24.362", "Si 0.000 0.000 25.150", "Si 0.000 0.000 27.506", "Si 1.925 1.111 28.290", "Si 1.925 1.111 30.645", "Si 3.850 2.223 31.434", "Si 3.850 2.223 33.810", "Si 1.925 1.111 34.599", "Si 1.925 1.111 36.954", "Si 0.000 0.000 37.739", "Si 0.000 0.000 40.097", "Si 3.850 2.223 40.882", "Si 3.850 2.223 43.240", "Si 1.925 1.111 44.025", "Si 1.925 1.111 46.383", "Si 0.000 0.000 47.168", "Si 0.000 0.000 49.526", "Si 3.850 2.223 50.311", "Si 3.850 2.223 52.669", "Si 1.925 1.111 53.455", "Si 1.925 1.111 55.812"]}, "run_times": ["r²SCAN relaxation of the perfect crystal, in the DFT code (2 atoms): 6 s on 8 vCPUs (AMD EPYC).", "r²SCAN relaxation of a fault, with single points of it and of the perfect crystal, in the DFT code (36 atoms): 60 s on 16 vCPUs (AMD EPYC).", "HSE06 single points on r²SCAN's structures, in the DFT code (36 atoms): 18 s on one H200.", "PBEsol search for the perfect crystal's volume, in the DFT code (2 atoms): 4 s on 8 vCPUs (AMD EPYC).", "PBEsol single points on r²SCAN's structures, in the DFT code (36 atoms): 16 s on 16 vCPUs (AMD EPYC).", "LDA search for the perfect crystal's volume, in the DFT code (2 atoms): 4 s on 8 vCPUs (AMD EPYC).", "LDA single points on r²SCAN's structures, in the DFT code (36 atoms): 14 s on 16 vCPUs (AMD EPYC).", "TASK single points on r²SCAN's structures, in the DFT code (36 atoms): 34 s on 16 vCPUs (AMD EPYC)."]}